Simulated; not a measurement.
{"formula": "SrMg5Sb4", "space_group": "P-3m1", "property": "lattice thermal conductivity", "of": {"temperature_K": 600}, "method": {"name": "the phonons' Boltzmann equation with three-phonon, four-phonon and isotope scattering, and wave-like tunnelling between branches, on forces from r²SCAN+rVV10", "program": "The DFT code, phono3py 4.13 and FourPhonon 1.3, with our own scripts for the force constants", "known_error": "In our tests near 300 K, some in PBEsol, crystals that were too anharmonic for this method or had imaginary modes came out at 0.3 to 4 times the measured value."}, "notes": ["Sr and Mg are ordered here on sites with like surroundings, over which a real sample may mix them at random. The conductivity is the ordered model's. Scattering by disorder is left out, so the disordered alloy's may be several times lower, above all where it mixes unlike masses.", "An element's sites are numbered in the order in which the structure lists them.", "Wavevectors q are in the reciprocal axes of the conventional cell.", "The values leave out spin–orbit coupling.", "The remaining notes are on the crystal's structure and ground state.", "Without spin–orbit coupling, a narrow gap in r²SCAN+rVV10 of a compound of Sb, Te, Hg or Tl can be too wide as well as too narrow.", "With spin–orbit coupling a gap in r²SCAN+rVV10 is usually too narrow, so it needn't be nearer the real one than the gap without."], "caution": "Some of these results are doubtful; see the notes after them.", "values": {"conductivity_W_per_m_K": null}, "structure": {"cell": {"a": 4.63, "c": 15.051}, "sites": [["Sr", "1a", 0, 0, 0], ["Mg", "1b", 0, 0, 0.5], ["Mg", "2d", "1/3", "2/3", 0.1972], ["Mg", "2d", "1/3", "2/3", 0.6722], ["Sb", "2d", "1/3", "2/3", 0.3914], ["Sb", "2d", "1/3", "2/3", 0.8648]], "relaxed_in": "r²SCAN+rVV10", "starting_structure": "a calculated one, made by putting other elements into a structure from the Materials Project or the Crystallography Open Database and relaxing it with the learned potential PET-OMat"}, "ground_state": {"method": "r²SCAN+rVV10", "program": "dft", "energy_above_hull_meV_per_atom": 8, "magnetic_order": "none"}, "notes_on_the_results": {"notes": ["The conductivity isn't settled, since in displacements as large as thermal motion's at 600 K the cubic forces are 31.2% of the harmonic ones, and we trust force constants of the lattice at rest only up to 30%. The fitted force constants give no imaginary phonon.", "Its phonons' widths are on average 10.1% of their frequencies, where we trust this perturbation theory only up to 8%. Without four-phonon scattering, whose calculated rates are unsure once they are so high, the mean width would be 5.5%. The solution itself came to 0.79 W/(m K), as a mean over directions. That and the figures below may be far off, and count as no values. In our tests, crystals that were too anharmonic mostly came out at 0.4 to 0.9 times their measured conductivities, but CuI at 4 times. The force constants were fitted to the forces in 96 randomly displaced supercells, with Born charges found by perturbation theory with r²SCAN.", "By direction, the solution came to 0.77 W/(m K) in the plane of a and b, and 0.83 along c.", "The heat capacity is 1.46 MJ/(m³ K). In displacements as large as classical thermal motion's, the cubic forces are 31% of the harmonic ones. The strongest bonds set that figure, which says little of a loosely held atom. Over all the modes, most of which carry little heat, the phonons' widths are on average 10.1% of their frequencies, and would be 5.5% without four-phonon scattering. Four-phonon collisions make 25% of the scattering of those that carry the heat.", "Half of the heat is carried by phonons below 52 cm⁻¹, and nine tenths below 107, in a spectrum that reaches 293. Half is carried by free paths of over 3.7 nm, in modes that hold 2.0% of the heat capacity. Half is carried by phonons that are faster than 1.9 km/s, and half by those that live longer than 2.1 ps. These medians follow whichever modes still carry the heat, so more scattering can raise them.", "By frequency, in steps of 25 cm⁻¹ from zero, the shares of the heat are 22, 25, 26, 15, 3, 1, 0, 0 and 3%, with 5% above 225. By branch, counted from the lowest at each wavevector, the first 6 carry 13, 22, 16, 10, 7 and 5%, and the other 24 together 27%.", "These are the 8 modes with the largest shares of the heat on this mesh of 845 wavevectors, each with its number of equivalent wavevectors, its frequency, speed and lifetime, and their joint share: branch 2 at q = (1/13, 0, 1/5), ×6, 20 cm⁻¹, 2.4 km/s, 54 ps, 9.1%; branch 1 at q = (1/13, 0, 1/5), ×6, 18 cm⁻¹, 2.2 km/s, 38 ps, 5.5%; branch 3 at q = (0, 0, 1/5), ×2, 19 cm⁻¹, 4.3 km/s, 27 ps, 4.1%; branch 2 at q = (0, 1/13, 2/5), ×6, 28 cm⁻¹, 2.4 km/s, 22 ps, 2.7%; branch 3 at q = (1/13, 0, 0), ×6, 28 cm⁻¹, 4.2 km/s, 4.1 ps, 2.7%; branch 3 at q = (0, 1/13, 1/5), ×6, 33 cm⁻¹, 4.0 km/s, 3.8 ps, 1.8%; branch 2 at q = (2/13, 0, 2/5), ×6, 36 cm⁻¹, 1.9 km/s, 15 ps, 1.1%; branch 1 at q = (1/13, 0, 0), ×6, 14 cm⁻¹, 2.1 km/s, 6.7 ps, 1.1%. The modes nearest Γ also stand for the longer waves that the mesh misses, so their shares, and those of the lowest frequencies, depend on the mesh. The four-phonon rates are sampled at random, so the lifetime and share of a mode that is scattered mostly that way can be far off.", "It would be 28% higher without four-phonon scattering, 1% higher with one isotope of each element, and 1% higher by relaxation times. Tunnelling between modes gives 27% of it, or 0.21 W/(m K), which is left out of the shares of the heat above. Our own correction for the longest sound waves, which phono3py's mesh samples poorly, gives 7% of the conductivity. In grains of 100 nm, whose walls scatter every phonon, it is 0.70 W/(m K), or 89% as much. That includes 0.21 W/(m K) of tunnelling, which was calculated again with the walls' scattering added to the modes' widths. Of the heat in those grains, tunnelling aside, half is carried below 57 cm⁻¹ and nine tenths below 128, and the lowest three branches carry 44%. Tunnelling isn't calculated again for the mean values without four-phonon scattering and with one isotope of each element, but is held at 0.21 W/(m K).", "By the fitted force constants, the lowest optical mode at Γ is 46 cm⁻¹, moving the atoms mostly perpendicular to c, with 85% of its kinetic energy on Sb (60% on Sb1 and 25% on Sb2) and 15% on Mg; and the lowest mode of the waves that double the cell, at A, is 20 cm⁻¹, moving the atoms mostly perpendicular to c, with 69% of its kinetic energy on Sb (47% on Sb2 and 22% on Sb1), 18% on Sr and 13% on Mg. Under 40 cm⁻¹ the fit can be off by tens of cm⁻¹, and can hide a weak instability. A mode can be low because its atoms are heavy, so these shares needn't show which atom is held most loosely.", "At 600 K its phonons are strongly damped. Heat then also shifts their frequencies, which is left out, and can change the value by a third or more.", "A separate calculation of its harmonic spectrum, by frozen waves, found no imaginary mode at its own wavevectors."]}, "run_times": {"this_property": ["Drawing of randomly displaced supercells: 1 s on 4 vCPUs (AMD EPYC).", "r²SCAN+rVV10 single point, 98 runs: from 6 s (40 atoms, 4 k-points) to 34 s (50 atoms, 20 k-points) on 16 vCPUs, summing to 18 min.", "r²SCAN+rVV10 single point, 2 runs (30 atoms, 4 k-points): 14 to 15 s each on 4 vCPUs (AMD EPYC).", "r²SCAN DFPT permittivity and Born charges with their ground state (10 atoms, 72 k-points, 400-point k-mesh for the density and further k-points of its own for the field's response): 54 s on 16 vCPUs (AMD EPYC).", "phono3py and FourPhonon, phonon Boltzmann transport with three-phonon scattering and randomly sampled four-phonon processes, after a fit of force constants to given forces (10 atoms, 845 three-phonon q-points): 3.0 min on 16 vCPUs (Intel Xeon).", "Together these used 6.0 vCPU-hours."]}}